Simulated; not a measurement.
{"formula": "Sc3MgN", "space_group": "C2/m", "property": "magnetic moments under pressure", "method": {"name": "r²SCAN, from cells of slightly less and more volume with the shape and atoms relaxed, at 0 K", "program": "dft", "known_error": "In our tests of r²SCAN on three strongly magnetic metals, the net moment's fall with pressure was within 12% of the measured one in two of them, but three times too small in YFe₂, and in 29 crystals whose d ln m/d ln V was 1 or more, another meta-GGA found no magnetic order in half, and typically differed by a factor of two in the rest."}, "caution": "The crystal's structure or ground state is in some doubt; see the notes after the results.", "structure": {"cell": {"a": 21.232, "b": 3.231, "c": 5.552, "beta": 93.24}, "sites": [["Sc", "4i", 0.061, 0, 0.1856], ["Sc", "4i", 0.1918, 0, 0.5677], ["Sc", "4i", 0.3066, 0, 0.9263], ["Mg", "4i", 0.4353, 0, 0.3065], ["N", "4i", 0.2518, 0, 0.2532]], "relaxed_in": "r²SCAN", "starting_structure": "a calculated one from the Alexandria database"}, "values": {"log_moment_slope_with_log_volume": 1.54, "hydrostatic_bulk_modulus_GPa": 74.0}, "ground_state": {"method": "r²SCAN", "program": "dft", "energy_above_hull_meV_per_atom": 63, "magnetic_order": "antiferromagnetic"}, "notes_on_the_results": {"notes": ["With 2% less and more volume (steps of 0.02 in ln V), and the shape and atoms relaxed, in the same magnetic order, the pressure changes by +1.54 and −1.42 GPa, which is a bulk modulus of 74.0 GPa. Each 1% of volume changes a by 0.40%, b by 0.30% and c by 0.30%, and the angles too.", "The integral of the spin density's size, which is 0.14 μB per atom, changes by −3.33% when squeezed and by +2.83% when stretched, so d ln m/d ln V is 1.54.", "The remaining notes are on the crystal's structure and ground state.", "Started from a learned potential's guess instead, DFT relaxes the crystal into another form, with space group C2/m and 19.01 Å³ per atom, which is 3 meV per atom lower.", "The crystal lies 63 meV per atom above another structure of this formula, one from Alexandria in space group Pm-3m.", "Only some starts reach its moments, and DFT often gives such a metal moments that the real one lacks, so this one's may not be real."]}, "run_times": {"this_property": ["r²SCAN relaxation in a fixed cell, 9 runs (20 atoms, 256 k-points, spin-polarised): from 95 s (1 step) to 4.3 min (4 steps) on 16 vCPUs (AMD EPYC), summing to 30 min."]}}